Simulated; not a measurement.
{"formula": "LuFeO3", "space_group": "Pnma", "property": "the gap and the moments in a hybrid functional", "method": {"name": "a hybrid functional, starting from the crystal as relaxed in r²SCAN+U (U = 2.5 eV on Fe)", "program": "dft", "settings": {"hybrid": "B3LYP"}, "run_in": "B3LYP", "as_run": ["The DFT code calculated the crystal as relaxed in r²SCAN+U, with no atom moved and in its magnetic order, in B3LYP, which has 20% exact exchange at every range, with parameters fitted to molecules."], "in_general": "Bands and any moments are made self-consistent in the hybrid from the ground state's magnetic order, with atoms held and without spin–orbit coupling. The less a crystal screens, the more exact exchange it needs. In our tests against 125 nonmagnetic solids' measured gaps, HSE06 was mostly nearer where PBE0 gave under 5 eV, which averaged 0.5 too wide. PBE0 was nearer above. Beyond 6.5 eV both fell short. The DFT code gives the levels and the moments, and our own scripts find the band edges among them."}, "notes": ["The DFT code calculated the crystal as relaxed in r²SCAN+U, with no atom moved and in its magnetic order, in B3LYP, which has 20% exact exchange at every range, with parameters fitted to molecules."], "values": {"band_gap_by_B3LYP_in_eV": 3.57}, "structure": {"cell": {"a": 5.553, "b": 7.588, "c": 5.204}, "sites": [["Lu", "4c", 0.0717, 0.25, 0.478], ["Fe", "4a", 0, 0, 0], ["O", "4c", 0.4519, 0.25, 0.6244], ["O", "8d", 0.1933, 0.5633, 0.6896]], "relaxed_in": "r²SCAN+U (U = 2.5 eV on Fe)", "starting_structure": "a measured one from the Crystallography Open Database"}, "notes_on_the_results": {"notes": ["Band gap (B3LYP): 3.57 eV, direct, at the zone-boundary point k = (0, 0.5, 0.5). r²SCAN+U's own gap is 2.74 eV, and direct. Here k is in the reciprocal axes of the conventional cell.", "Moments in B3LYP: Fe 3.91 (3.93 before) μB, with a net moment of 0.00 μB per formula unit."]}, "run_times": {"this_calculation": ["B3LYP single point with band energies (20 atoms, 32 k-points, bands at 2 k-points, spin-polarised): 1.9 min on 16 vCPUs (AMD EPYC)."]}}